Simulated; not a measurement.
{"formula": "Mg6AgIn", "space_group": "P-6m2", "property": "plasma frequency and Fermi velocity", "method": {"name": "r²SCAN", "program": "The DFT code and BoltzTraP2 26.3.1", "known_error": "In our tests on 28 metals, its plasma frequencies missed the measured ones by 13% in the median and were mostly too high, most of all in the magnets Fe and FeSn, at 1.7 and 2.6 times the measured."}, "notes": ["BoltzTraP2 interpolated the bands from 672 irreducible k-points. The sums over the Fermi surface are at 300 K, without spin–orbit coupling. The plasma frequency is Drude's, unscreened. All electrons are taken to have one mean free path λ, which isn't calculated. Correlations that make electrons heavier are left out."], "structure": {"cell": {"a": 6.265, "c": 4.927}, "sites": [["Mg", "3j", 0.5005, 0.4995, 0], ["Mg", "3k", 0.8387, 0.1613, 0.5], ["Ag", "1a", 0, 0, 0], ["In", "1d", "1/3", "2/3", 0.5]], "relaxed_in": "r²SCAN", "starting_structure": "a calculated one from the Open Quantum Materials Database"}, "values": {"plasma_frequency_eV": 5.48, "rms_fermi_velocity_1e5_m_per_s": 8.91, "resistivity_times_mean_free_path_1e-16_ohm_m2": 15.5, "lowest_plasma_frequency_eV": 5.43, "highest_plasma_frequency_eV": 5.5, "resistivity_times_mean_free_path_along_best_axis_1e-16_ohm_m2": 15.5, "resistivity_times_mean_free_path_along_worst_axis_1e-16_ohm_m2": 15.5}, "ground_state": {"method": "r²SCAN", "program": "dft", "energy_above_hull_meV_per_atom": 19, "magnetic_order": "none"}, "notes_on_the_results": {"notes": ["The plasma frequency is 5.50 eV in the ab plane and 5.43 along c, with a root mean square of 5.48. On their own k-mesh, these sums have 0.30 states per eV and atom at the Fermi level."]}, "run_times": {"this_property": ["r²SCAN single point with band energies, 2 runs (8 atoms, 392 k-points): 14 s (bands at 60 k-points) and 30 s (bands at 112 k-points) on 4 vCPUs (AMD EPYC).", "r²SCAN single point with band energies, 5 runs (8 atoms, 392 k-points): from 11 s (bands at 270 k-points) to 22 s (bands at 320 k-points) on 16 vCPUs (AMD EPYC), summing to 86 s.", "BoltzTraP2, band interpolation and Boltzmann transport, 4 runs (8 atoms, 9 bands): from 20 s (60 irreducible k-points) to 27 s (270 irreducible k-points) on 4 vCPUs (Intel Xeon), summing to 90 s.", "Together these used 32 vCPU-minutes."]}}